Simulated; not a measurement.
{"formula": "EuLu2Se4", "space_group": "Pnma", "property": "electric field gradients and quadrupole couplings", "method": {"name": "r²SCAN+rVV10", "program": "dft", "known_error": "In our tests on 74 crystals, none a known magnet or with a U, 83 quadrupole couplings lay typically 10% from the measured ones, but small ones can be far off, and in four salts with nearly degenerate d orbitals Fe's Mössbauer splittings were mostly 1.6 to 3 times too large."}, "notes": ["The gradients are for atoms at rest. Vzz is the tensor's principal value of largest size. A coupling is the size of eQVzz/h, for the isotope's tabulated quadrupole moment Q (Stone, IAEA, INDC(NDS)-0833, 2021). A site's number counts its element's sites in the structure's order.", "Spin–orbit coupling is left out, which can move the gradients at and beside Eu and Lu. In our tests it moved some heavy elements' by next to nothing, and Bi's in Bi₂Se₃ by over half.", "We haven't compared a gradient at Eu with measurement, so the known error doesn't cover it.", "The gradients are those of the magnetic state, whose order, uneven filling of the orbitals or slight distortion can give a site a gradient or an asymmetry that the structure's symmetry forbids. Where it makes a site's atoms differ, the largest is given. An NQR line leaves out the hyperfine field of that order, which would split it.", "The remaining notes are on the crystal's structure and ground state.", "r²SCAN can make the volume of a compound of divalent Eu 5% too small.", "r²SCAN puts europium's filled 4f states too high, so the real gap may be much wider than r²SCAN's.", "r²SCAN+rVV10 can choose the wrong magnetic order, or give one to a crystal that really has none."], "caution": "The crystal's structure or ground state is in some doubt; see the notes after the results.", "values": {"sites": {"Eu": {"Vzz_1e21_V_per_m2": 1.46, "asymmetry": 0.75, "Vzz_axis": "along a (towards a neighbouring Se)", "isotope": "151Eu", "quadrupole_coupling_size_MHz": 31.8, "highest_NQR_line_MHz": 8.76}, "Lu1": {"Vzz_1e21_V_per_m2": -5.17, "asymmetry": 0.54, "isotope": "175Lu", "quadrupole_coupling_size_MHz": 436, "highest_NQR_line_MHz": 90.5}, "Lu2": {"Vzz_1e21_V_per_m2": 1.27, "asymmetry": 0.17, "isotope": "175Lu", "quadrupole_coupling_size_MHz": 107, "highest_NQR_line_MHz": 22.9}, "Se1": {"Vzz_1e21_V_per_m2": -3.73, "asymmetry": 0.46}, "Se2": {"Vzz_1e21_V_per_m2": -2.97, "asymmetry": 0.07}, "Se3": {"Vzz_1e21_V_per_m2": -3.18, "asymmetry": 0.04}, "Se4": {"Vzz_1e21_V_per_m2": -4.63, "asymmetry": 0.46}}}, "structure": {"cell": {"a": 12.312, "b": 4.025, "c": 14.564}, "sites": [["Eu", "4c", 0.2398, 0.25, 0.1667], ["Lu", "4c", 0.0601, 0.25, 0.3889], ["Lu", "4c", 0.0844, 0.25, 0.9033], ["Se", "4c", 0.093, 0.25, 0.5768], ["Se", "4c", 0.2957, 0.25, 0.8296], ["Se", "4c", 0.3708, 0.25, 0.5321], ["Se", "4c", 0.4712, 0.25, 0.2847]], "relaxed_in": "r²SCAN+rVV10", "starting_structure": "a calculated one from the Materials Project"}, "ground_state": {"method": "r²SCAN+rVV10", "program": "dft", "energy_above_hull_meV_per_atom": 0, "magnetic_order": "antiferromagnetic", "kind_of_order_is_decided_in_this_method": false}, "notes_on_the_results": {"notes": ["The remaining notes are on the crystal's structure and ground state.", "The magnetic order is undecided, since the lowest states are too close to rank with confidence."]}, "run_times": {"this_property": ["r²SCAN+rVV10 single point with electric field gradients (28 atoms, 81 k-points, spin-polarised): 3.3 min on 16 vCPUs (AMD EPYC)."]}}